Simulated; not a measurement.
{"formula": "LiBi", "space_group": "P4/mmm", "property": "relaxed structure and formation energy", "method": {"name": "r²SCAN", "program": "our DFT code", "known_error": "On compounds other than oxides and halides in our tests, it missed measured formation enthalpies by 0.06 eV per atom and volumes by 1.6% on average. Its competing phases and elements may have used one too. Put on one zero, their energies agreed within 0.13 meV per atom in nine of ten, but about one magnetic run in fifty ended in another state."}, "notes": ["A learned potential took the relaxation's first steps, and DFT finished it. No distortion of lower symmetry was looked for, except any that an order of spins or orbitals brings, so the crystal may be unstable against one.", "The values with spin–orbit coupling rest on a further run, with no atom moved. All the others leave it out. In our tests on six compounds, our DFT code and VASP differed by 0.01 eV per atom on average in the coupling's effect on the formation energy.", "The hull is built from a list of measured and predicted phases of these elements, in the same method. Most of those were relaxed by a learned potential and then loosely by DFT, which in a few left the potential's cell as it was.", "Without spin–orbit coupling, which lowers free atoms of Tl, Pb, Bi and Po, the cohesive energy is too high.", "The states at the Fermi level are averaged over about 0.1 eV.", "The formation energy is relative to bcc Li and rhombohedral Bi."], "caution": "Some of these results are doubtful; see the notes after them.", "values": {"formation_energy_eV_per_atom": -0.405, "energy_above_hull_meV_per_atom": 17, "cohesive_energy_eV_per_atom": 2.33, "band_gap_eV": 0.0, "states_at_fermi_level_per_eV_per_atom": 0.31, "unenhanced_sommerfeld_coefficient_mJ_per_K2_per_mol_of_atoms": 0.73, "density_g_per_cm3": 7.5, "volume_Å3_per_atom": 23.9, "magnetic_order": "none", "formation_energy_with_spin_orbit_eV_per_atom": -0.387, "band_gap_with_spin_orbit_eV": 0.0, "states_at_fermi_level_with_spin_orbit_per_eV_per_atom": 0.33, "dimensions_of_bonding": 3, "is_polar": false, "nearest_neighbours_Å": {"Li–Bi": 3.19}, "neighbours": {"Li": "8 Bi at 3.19 Å and 4 Li at 3.33 Å", "Bi": "8 Li at 3.19 Å and 4 Bi at 3.33 Å [cuboctahedron]"}, "lowest_mixture_of_other_formulas": [{"formula": "Li2Bi", "space_group": "P-62m", "share_of_atoms": 0.75, "formation_energy_eV_per_atom": -0.563, "structure_is_by_analogy": true}, {"formula": "Bi", "share_of_atoms": 0.25}], "energy_above_that_mixture_meV_per_atom": 17}, "measured": ["The measured Debye temperature is 133 K, from the low-temperature heat capacity, on a single crystal (Górnicka et al., Chemistry of Materials, 2020).", "The measured electron–phonon coupling is 0.66, by McMillan's formula from the critical temperature, on a single crystal (Górnicka et al., Chemistry of Materials, 2020).", "The measured superconducting critical temperature is 2.48 K, from the heat capacity, on a single crystal (Górnicka et al., Chemistry of Materials, 2020).", "The measured Sommerfeld coefficient is 2.9 mJ/K² per mole of formula units, at a low temperature, from the heat capacity, on a single crystal (Górnicka et al., Chemistry of Materials, 2020).", "The measured voltage against the metal of its Li atoms is 0.82 V, between LiBi and Bi, at 120 °C, from charge and discharge curves, on a ball-milled composite (quoted by Chen et al., Nano-Micro Letters, 2026).", "Measured: Sommerfeld coefficient 1.45 mJ/(K² mol of atoms) (at a low temperature, from the heat capacity, on a single crystal).", "Measured: density 7.43 g/cm³ (tetragonal, X-ray)."], "structure": {"cell": {"a": 3.33, "c": 4.31}, "sites": [["Li", "1a", 0, 0, 0], ["Bi", "1d", 0.5, 0.5, 0.5]], "relaxed_in": "r²SCAN", "before_relaxation": {"source": "a calculated one from the Materials Project", "space_group": "P4/mmm", "cell": {"a": 3.321, "c": 4.32}, "sites": [["Li", "1a", 0, 0, 0], ["Bi", "1d", 0.5, 0.5, 0.5]]}}, "notes_on_the_results": {"notes": ["Learned potentials relaxed some other structures of this formula and put them higher, and DFT didn't calculate them, so one may still be lower. The nearest is in space group P2_1/c, and is estimated to lie about 50 meV per atom higher.", "The relaxed crystal is itself among the listed phases, one from the Materials Project, and the Materials Project or the COD lists a sample in its space group.", "No moments survive from a start with parallel spins."]}, "run_times": {"relaxation_and_ground_state": ["Our DFT code, r²SCAN single point, 3 runs (2 atoms): from 5 s (1,134 k-points, light settings) to 6 s (1,134 k-points, spin-polarised, light settings) on 4 vCPUs (AMD EPYC), summing to 17 s.", "Our DFT code, r²SCAN relaxation, 2 runs (2 atoms): 9 s (1,936 k-points, 4 steps) and 17 s (4,312 k-points, 5 steps) on 4 vCPUs (AMD EPYC).", "Our DFT code, r²SCAN single point with band energies (2 atoms, 864 k-points, bands at 397 k-points): 10 s on 4 vCPUs (AMD EPYC).", "Our DFT code, r²SCAN single point with density of states (2 atoms, 2,916 k-points): 9 s on 4 vCPUs (AMD EPYC).", "Our DFT code, r²SCAN+SOC single point with density of states (2 atoms, 2,916 k-points): 9 s on 16 vCPUs (AMD EPYC).", "Together these used 6.5 vCPU-minutes."]}}